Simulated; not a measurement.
{"formula": "La2YGa2", "space_group": "P4/mbm", "property": "orbital make-up of the electronic states", "method": {"name": "r²SCAN, with Löwdin's projections of the states", "program": "our DFT code", "known_error": "In our tests on 61 crystals, our DFT code and VASP agreed within 0.05 eV on a centre and 1 point on a share nine times in ten, but another choice of orbitals often changes a share by 10 to 60% of itself, and typically moves a centre by 0.1 eV, or by 0.3 for an early metal's d and 0.7 for a metal's p."}, "notes": ["Our DFT code projects the states on free atoms' orbitals, made orthogonal by Löwdin's method, and our own script averages over energy, so counts and shares are approximate.", "A shell's centre is the mean energy of the middle 80% of its filled states, over all its element's atoms, and its marks are the means around their 10% and 90% points. Its count includes its share of the bonds, so a formally empty shell has one too.", "Energies are from the Fermi level, and states are counted down to −12 eV, or −17 for La 5d, Y 4d, Ga 4s and Ga 4p. A shell may have gaps between its marks, so its centre is a mean and needn't be a level. Weight in a distant band can pull a mark far out, and the centre too.", "Densities of states are of both spins, and are converged to about 5%, except beside narrow peaks and in dips. Those at the Fermi level are averaged over about 0.1 eV, so beside a steep edge they take in its tail.", "The rest of the states lies in shells that aren't named, such as most elements' outer s, or in no orbital, as between the atoms. Most metals' empty p shells aren't projected on, so their neighbours' counts and shares take in part of that weight.", "The d shells of La and Y are wide enough to take in part of the neighbours' states, so their weight in the filled states and at the Fermi level can be too high.", "The f shell of La is empty in the free atom, so its count is mixed in from other states, and its weight in the filled states and at the Fermi level depends much on the projection."], "values": {"filled_shells": {"La 5d": {"electrons_per_atom": 2.2, "centre_eV": -1.17, "lower_mark_eV": -4.9, "upper_mark_eV": -0.2}, "La 4f": {"electrons_per_atom": 0.1, "centre_eV": -0.67, "lower_mark_eV": -3.1, "upper_mark_eV": -0.1}, "Y 4d": {"electrons_per_atom": 1.7, "centre_eV": -1.11, "lower_mark_eV": -4.9, "upper_mark_eV": -0.2}, "Ga 4s": {"electrons_per_atom": 1.2, "centre_eV": -5.67, "lower_mark_eV": -6.8, "upper_mark_eV": -3.9}, "Ga 4p": {"electrons_per_atom": 2.3, "centre_eV": -1.17, "lower_mark_eV": -4.6, "upper_mark_eV": -0.2}}, "states_at_the_fermi_level_per_eV_per_atom": 1.02, "mean_states_per_eV_per_atom_in_ranges_from_the_fermi_level": {"−1.5 to 0 eV": 1.11, "−0.3 to 0 eV": 1.48, "0 to 0.3 eV": 0.6, "0 to 1.5 eV": 0.9}, "shares_at_the_fermi_level_percent": {"La 5d": 42, "Ga 4p": 31, "Y 4d": 15, "La 4f": 4, "Ga 4s": 1, "the rest": 8}, "states_at_the_fermi_level_per_eV_per_atom_of_its_element": {"La 5d": 1.06, "La 4f": 0.093, "Y 4d": 0.76, "Ga 4s": 0.016, "Ga 4p": 0.78}}, "structure": {"cell": {"a": 7.858, "c": 4.65}, "sites": [["La", "4g", 0.1719, 0.6719, 0], ["Y", "2b", 0, 0, 0.5], ["Ga", "4h", 0.3813, 0.8813, 0.5]], "relaxed_in": "r²SCAN", "starting_structure": "a calculated one from the Alexandria database"}, "ground_state": {"method": "r²SCAN", "program": "our DFT code", "energy_above_hull_meV_per_atom": 32, "magnetic_order": "none"}, "notes_on_the_results": {"notes": ["Within 1.5 eV of the Fermi level the density of states, per eV and atom and averaged over about 0.1 eV, is highest (1.97) at +0.95 eV. It stays above half of that from +0.58 to +1.13 eV. Within 1.5 eV of the Fermi level it is lowest (0.22) at +0.40 eV."]}, "run_times": {"this_property": ["Our DFT code, r²SCAN single point with density of states (10 atoms, 200 k-points, 1,134-point k-mesh for the density of states): 19 s on 16 vCPUs (AMD EPYC)."]}}